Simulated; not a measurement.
{"formula": "Mg2MnHfO6", "space_group": "R3", "property": "relaxed structure and formation energy", "method": {"name": "r²SCAN+U (U = 1.7 eV on Mn)", "program": "dft", "known_error": "On oxides and halides with a U in our tests, it missed measured formation enthalpies by 0.03 eV per atom and volumes by 1% on average. Its competing phases and elements may have used any of our builds. Put on one zero, their energies agreed within 0.13 meV per atom in nine of ten, but about one magnetic run in fifty ended in another state."}, "notes": ["A learned potential took the relaxation's first steps, and DFT finished it. No distortion of lower symmetry was looked for, except any that an order of spins or orbitals brings, so the crystal may be unstable against one.", "The values with spin–orbit coupling rest on a further run, with no atom moved and the spins started along c. All the others leave it out.", "The hull is built from a list of measured and predicted phases of these elements, in the same method. Most of those were relaxed by a learned potential and then loosely by DFT, which in a few left the potential's cell as it was.", "The energies of the metals with a U, and of O₂, F₂ and Cl₂, each have a shift that is fitted to measured formation enthalpies.", "A label such as Mg1 counts that element's sites, in the structure's order.", "The formation energy is relative to hcp Mg, Mn's fitted energy, hcp Hf and O₂'s fitted energy.", "Our list of phases has no other structure of this formula, so none was compared.", "In our tests on oxides, the gap in r²SCAN with a U missed measured ones by 0.5 eV on average, and was about as often too wide as too narrow.", "r²SCAN+U can choose the wrong magnetic order, or give one to a crystal that really has none."], "values": {"formation_energy_eV_per_atom": -2.906, "energy_above_hull_meV_per_atom": 83, "band_gap_eV": 2.48, "gap_is_direct": false, "least_direct_gap_eV": 2.57, "density_g_per_cm3": 6.02, "volume_Å3_per_atom": 10.42, "magnetic_order": "ferromagnetic", "kind_of_order_is_decided_in_this_method": true, "net_moment_μB_per_formula_unit": 3.0, "formation_energy_with_spin_orbit_eV_per_atom": -2.905, "band_gap_with_spin_orbit_eV": 2.48, "dimensions_of_bonding": 3, "is_polar": true, "nearest_neighbours_Å": {"Mn–O": 1.9, "Hf–O": 2.02, "Mg–O": 2.02}, "neighbours": {"Mg1": "6 O (3 at 2.02 and 3 at 2.16 Å) [MgO₆ octahedron, angles 79 to 106°]", "Mg2": "6 O (3 at 2.04 and 3 at 2.19 Å) [MgO₆ octahedron, angles 72 to 107°]", "Mn": "6 O (3 at 1.90 and 3 at 1.95 Å) [MnO₆ octahedron, angles 83 to 97°]", "Hf": "6 O (3 at 2.02 and 3 at 2.15 Å) [HfO₆ octahedron, angles 81 to 100°]", "O1": "1 Mn at 1.90 Å, 2 Mg at 2.04 and 2.16 Å and 1 Hf at 2.15 Å", "O2": "1 Mn at 1.95 Å, 1 Hf at 2.02 Å and 2 Mg at 2.02 and 2.19 Å"}, "shortest_distances_of_other_pairs_Å": {"Mg–Mn": 2.86, "Mg–Hf": 2.87, "Mn–Hf": 3.68, "Mg–Mg": 3.69}, "lowest_mixture_of_other_formulas": [{"formula": "Mg2MnO4", "space_group": "P4_122", "share_of_atoms": 0.7, "formation_energy_eV_per_atom": -2.598, "structure_is_by_analogy": true}, {"formula": "HfO2", "space_group": "P2_1/c", "share_of_atoms": 0.3, "formation_energy_eV_per_atom": -3.9, "structure_is_from": "the Materials Project"}], "energy_above_that_mixture_meV_per_atom": 83}, "structure": {"cell": {"a": 5.121, "c": 13.762}, "sites": [["Mg", "3a", 0, 0, 0], ["Mg", "3a", 0, 0, 0.4936], ["Mn", "3a", 0, 0, 0.7015], ["Hf", "3a", 0, 0, 0.2088], ["O", "9b", 0.0386, 0.337, 0.7715], ["O", "9b", 0.0479, 0.6784, 0.2772]], "relaxed_in": "r²SCAN+U (U = 1.7 eV on Mn)", "before_relaxation": {"source": "a calculated one from the Alexandria database", "space_group": "R3", "cell": {"a": 5.181, "c": 13.907}, "sites": [["Mg", "3a", 0, 0, 0], ["Mg", "3a", 0, 0, 0.4941], ["Mn", "3a", 0, 0, 0.7024], ["Hf", "3a", 0, 0, 0.2088], ["O", "9b", 0.0403, 0.34, 0.7728], ["O", "9b", 0.0472, 0.6803, 0.2774]]}}, "notes_on_the_results": {"notes": ["Through its 6 O, Mg1 shares a face with 1 Hf, edges with 3 Mn, and corners with 6 Mg (Mg–O–Mg 123 to 128°) and 3 Hf. Through its 6 O, Mg2 shares a face with 1 Mn, edges with 3 Hf, and corners with 6 Mg (Mg–O–Mg 123 to 128°) and 3 Mn. Through its 6 O, Mn shares a face with 1 Mg, edges with 3 Mg, and corners with 3 Mg and 6 Hf. Through its 6 O, Hf shares a face with 1 Mg, edges with 3 Mg, and corners with 3 Mg and 6 Mn.", "Occupations of the d shells' natural orbitals, out of 1 for each spin, with U = 1.7 eV on Mn: Mn, majority 0.99 × 3, 0.48 × 2 and minority 0.31 × 2, 0.13, 0.12 × 2.", "The band gap is indirect, from Γ to the zone-boundary point k = (0, 0.5, 1). Both edges of the gap belong to the majority spin. The least direct gap within one spin lies at the zone-boundary point k = (0, 0.5, 1). Here k is in the reciprocal axes of the conventional cell."]}, "run_times": {"relaxation_and_ground_state": ["The learned potential PET-OMat, first guess at the structure, which DFT may not use (10 atoms): 9 s on 4 vCPUs (Intel Xeon).", "r²SCAN+U single point, 6 runs: from 9 s (10 atoms, 98 k-points, light settings) to 18 s (20 atoms, 49 k-points, spin-polarised, light settings) on 4 vCPUs (AMD EPYC), summing to 78 s.", "r²SCAN+U single point, 7 runs (spin-polarised): from 10 s (10 atoms, 432 k-points) to 2.2 min (40 atoms, 128 k-points) on 16 vCPUs (AMD EPYC), summing to 4.4 min.", "r²SCAN+U relaxation (10 atoms, 98 k-points, spin-polarised, 6 steps): 9 s on 16 vCPUs (AMD EPYC).", "r²SCAN+U single point with band energies, 3 runs (10 atoms, 8×8×8 k-mesh, spin-polarised): from 11 s (bands at 7 k-points) to 13 s (bands at 90 k-points) on 16 vCPUs (AMD EPYC), summing to 36 s.", "r²SCAN+U single point with band energies (10 atoms, 4×4×4 k-mesh, bands at 17 k-points, spin-polarised): 16 s on 4 vCPUs (AMD EPYC).", "r²SCAN+U+SOC single point with band energies (10 atoms, 4×4×4 k-mesh, bands at 17 k-points): 26 s on 4 vCPUs (AMD EPYC).", "Together these used 91 vCPU-minutes."]}}